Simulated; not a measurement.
{"material": "amorphous SiO₂/largely crystalline HfO₂ with an oxide layer of 50% Sn and 50% Ti, at 10.9×10¹⁴ cations/cm²", "family": "thinner and thicker dipole layers between amorphous silica and largely crystalline hafnia", "design": {"dopant": "Ti", "codopant": "Sn", "share": 50, "cations": 12}, "added_cations_1e14_per_cm2": {"Sn": 5.44, "Ti": 5.44}, "method": "Learned potentials made this structure. NEP89 quenched the two films, and PET-MAD relaxed them, and then, with every mass set to 25 u, melted the middle of the stack at 5000 K, held it at 3200 K for 4.5 ps, cooled it to 1400 K in 9 ps and then to 100 K, and relaxed it. r²SCAN at 500 eV (PAW, Γ point, dipole correction) then relaxed it for up to 12 steps, towards 0.12 eV/Å. Atoms tagged 0 stayed where the potentials put them, and those tagged 2 moved as one body. The undoped stacks' and crystalline oxides' values were calculated beforehand in the DFT code, with the same PAW files. A threshold shift is the vacuum step of a blank, which is the same stack with a layer of HfO₂, less this stack's. The blank's layer has as many cations as this one. What HSE06 adds to the blank is taken from a blank with eight. No cell was tested for whether bonds still join the silica to the hafnia.", "check_against_measurements": "At this dose the method failed its check. With La, Al and Y, mean shifts from the blank were 0.37 V off, where predicting no shift gives 0.29, though the three came out in the measured order. From the stack with no layer, which wasn't the check's zero, they were 0.20 V off. The measured values were interpolated or scaled from other doses, and the other elements and quantities are unchecked at this one. No measured shift was compared for Sn. Measured with Ti alone, in other stacks: about +0.25 V for 1 nm of its oxide (Maeng et al., Applied Physics Letters 96, 082905, 2010).", "limits": "There is no silicon channel, gate metal or fixed charge, and the layer was put at the interface by hand. The potentials have no explicit long-range electrostatics. PET-MAD's energies favour large dipoles more than r²SCAN's do, so it probably exaggerates differences between layers. The slab's free faces can set its gap. The melt's height is fixed by an assumed volume for each oxide, which the added thickness mostly repeats.", "note": "This is one small glass. Its step scatters from glass to glass by 0.6 to 1.2 V, depending on the layer, so only the mean of many is a prediction. A state's shares are as the DFT code divides it among the atoms, and another division would give other shares.", "zero_of_the_shifts": "The blank only adds HfO₂ to HfO₂, which should shift nothing, yet its vacuum step lies 0.41 ± 0.05 V from that of the stack with no layer, for an unknown cause. So the zero of these shifts is unsure by about that much, and those from the blank were mostly more negative than the measured ones. This layer's mean shift is negative from the blank and positive from the stack with no layer, so the calculation doesn't show which way it moves a threshold.", "threshold_shift_of_all_cells_V": {"mean": -0.137, "standard_error": 0.065, "cells": 120, "mean_from_the_stack_with_no_layer": 0.294}, "r2SCAN": {"vacuum_step_hafnia_less_silica_eV": -0.151, "slab_gap_eV": 0.891, "highest_filled_state_shares": {"Si": 0.0, "O": 0.95, "Hf": 0.05, "Ti": 0.0, "Sn": 0.0}, "lowest_empty_state_shares": {"Si": 0.03, "O": 0.51, "Hf": 0.0, "Ti": 0.06, "Sn": 0.4}, "threshold_shift_V": -2.431, "largest_force_left_eV_per_angstrom": 1.471, "dopants": {"Sn": {"effective_coordination_number": 5.01, "oxygen_bond_angstrom": 2.036, "share_of_its_oxygens_on_Si": 0.27, "share_of_its_oxygens_on_Hf": 0.5}, "Ti": {"effective_coordination_number": 4.43, "oxygen_bond_angstrom": 1.877, "share_of_its_oxygens_on_Si": 0.36, "share_of_its_oxygens_on_Hf": 0.32}}, "Si_O_Si_bridges": 40, "oxygens_on_one_Si": 16, "O_O_bonds": 0}, "structure_from_the_learned_potentials": {"cell_angstrom": [10.5, 10.5, 31.0], "elements": "Si O O O O O Si O O O O O Si Si O Si O O O Si O O O Si O Si Si Si O O Si Si O Si Si Si O O O Si Si O Si O O Si O O O O O Si O Si O O O O Si O Si O Si O O O O O O O O O O O O O O O Hf Hf O O O O O Hf Hf Hf Hf O O O O O O O Hf O Hf Hf O Hf O Hf Hf O O O O O Hf O O O O O O Hf O O O Hf O O Hf Hf O Hf O O Hf O Hf Hf O Hf O O O O O O Hf Hf Ti O O Ti O O O O Sn Ti Sn O Ti O O O Sn O Ti O O O O O Sn O O Ti O Sn Sn O O O O O", "tags": "110111110011111110000100100001110110001000001000001010101010001011100111111222121221212111212211212222212221112112122112121111122212212211122211111111111111111111111111111111111111", "positions_angstrom": [[0.704, 1.748, 11.838], [1.06, 7.517, 14.546], [5.498, 1.942, 8.033], [5.64, 8.102, 12.209], [7.253, 10.392, 12.962], [3.813, 7.198, 10.456], [2.512, 6.622, 9.696], [3.495, 0.56, 19.671], [8.62, 5.064, 6.934], [3.021, 6.167, 8.24], [4.923, 1.099, 11.958], [7.843, 5.184, 12.279], [4.861, 8.397, 10.821], [0.642, 5.974, 14.435], [6.524, 2.599, 13.48], [7.993, 5.457, 13.867], [9.87, 0.635, 15.764], [2.45, 4.68, 6.031], [6.457, 4.384, 8.262], [3.416, 8.642, 6.495], [3.221, 0.674, 7.673], [8.098, 5.887, 9.56], [1.993, 8.897, 7.291], [6.089, 3.212, 7.211], [6.502, 8.755, 15.541], [8.752, 9.887, 7.556], [2.376, 6.126, 6.725], [6.188, 8.374, 8.046], [5.011, 3.895, 6.208], [3.483, 1.68, 10.052], [0.991, 4.867, 11.616], [3.572, 0.653, 11.287], [9.232, 0.253, 6.256], [8.618, 6.06, 11.094], [1.404, 4.571, 17.08], [0.744, 7.982, 7.817], [3.233, 3.182, 8.026], [9.786, 8.64, 7.728], [1.199, 7.577, 9.36], [7.53, 5.58, 8.05], [8.826, 3.444, 6.835], [0.48, 1.343, 7.874], [0.002, 1.269, 6.314], [3.533, 9.895, 5.464], [2.095, 5.326, 10.545], [3.462, 3.5, 6.427], [7.404, 2.807, 6.364], [4.726, 8.61, 7.428], [8.807, 0.345, 8.875], [3.287, 2.171, 5.52], [7.278, 4.468, 14.916], [3.953, 1.818, 8.575], [10.254, 1.318, 13.072], [2.821, 0.724, 6.067], [1.114, 3.299, 11.878], [9.991, 2.781, 5.907], [5.344, 3.008, 16.511], [9.069, 2.975, 8.377], [6.466, 1.826, 16.771], [6.768, 6.92, 7.628], [9.789, 1.638, 8.934], [0.836, 6.633, 6.887], [10.356, 1.759, 14.663], [7.237, 9.408, 7.382], [3.786, 9.628, 10.81], [10.414, 1.618, 10.419], [10.08, 5.371, 11.05], [3.229, 7.18, 5.814], [1.272, 0.677, 5.553], [8.587, 7.583, 11.638], [9.538, 5.632, 14.443], [5.996, 8.55, 9.642], [9.278, 1.566, 19.218], [2.683, 3.612, 17.223], [6.159, 3.874, 18.944], [10.007, 5.385, 25.486], [1.95, 5.391, 25.526], [7.518, 3.643, 23.718], [2.204, 2.146, 20.247], [0.802, 0.136, 25.106], [9.175, 6.837, 19.412], [10.044, 3.635, 23.529], [1.951, 8.884, 25.526], [10.43, 9.468, 19.572], [4.752, 5.397, 25.468], [9.546, 0.173, 21.045], [3.382, 8.89, 23.991], [9.852, 3.482, 21.372], [2.458, 5.503, 20.218], [4.62, 5.525, 17.254], [4.753, 1.896, 25.469], [10.404, 3.935, 17.244], [10.044, 7.137, 23.53], [4.793, 7.142, 23.509], [3.952, 7.962, 15.844], [1.073, 7.024, 20.546], [8.635, 5.393, 24.014], [8.561, 1.94, 21.792], [8.634, 1.893, 24.013], [0.802, 7.138, 25.108], [7.52, 7.145, 23.718], [6.043, 0.145, 25.101], [4.752, 8.894, 25.465], [0.497, 7.724, 18.46], [0.804, 3.636, 25.108], [2.264, 0.137, 23.708], [4.792, 3.64, 23.513], [10.036, 7.469, 16.722], [2.542, 8.279, 18.37], [1.119, 4.013, 20.599], [6.044, 3.644, 25.101], [9.171, 5.359, 21.947], [6.331, 1.095, 18.226], [7.192, 5.395, 25.53], [3.666, 8.868, 21.942], [2.266, 3.64, 23.711], [10.007, 8.893, 25.485], [6.7, 9.536, 18.787], [8.461, 3.957, 19.957], [1.954, 1.886, 25.526], [0.838, 9.494, 17.11], [6.044, 7.144, 25.098], [6.63, 6.394, 20.774], [6.211, 0.789, 15.584], [4.923, 7.26, 21.368], [8.043, 7.659, 16.378], [5.616, 9.026, 20.436], [3.384, 1.889, 23.994], [7.195, 1.896, 25.536], [7.516, 0.146, 23.719], [7.443, 5.588, 19.163], [7.192, 8.896, 25.532], [3.382, 5.392, 23.993], [4.596, 0.187, 21.37], [2.264, 7.14, 23.706], [8.634, 8.895, 24.012], [8.974, 8.87, 21.898], [7.888, 2.584, 16.968], [0.535, 1.625, 21.248], [4.791, 0.143, 23.512], [10.012, 1.887, 25.482], [10.042, 0.133, 23.527], [9.766, 7.133, 21.329], [7.287, 2.189, 19.824], [5.883, 0.95, 13.489], [8.374, 9.454, 17.568], [9.481, 3.089, 14.835], [4.98, 9.635, 15.718], [3.433, 0.48, 16.342], [1.417, 2.122, 14.932], [4.437, 5.395, 14.13], [1.424, 5.21, 15.594], [9.988, 0.372, 17.832], [0.262, 9.043, 15.253], [2.695, 10.249, 18.028], [1.504, 10.03, 14.444], [8.822, 3.99, 16.297], [8.079, 5.622, 17.101], [7.737, 0.005, 20.164], [1.537, 5.796, 18.212], [5.296, 3.751, 14.527], [5.893, 1.625, 21.035], [2.788, 0.953, 14.681], [2.114, 0.882, 12.019], [1.346, 1.198, 18.488], [6.572, 7.496, 18.078], [3.462, 3.747, 19.627], [7.311, 6.868, 14.287], [4.367, 7.423, 17.768], [3.268, 1.712, 21.878], [4.356, 10.11, 14.085], [4.432, 3.956, 17.981], [4.834, 9.449, 17.775], [7.542, 8.492, 13.109], [3.657, 7.229, 13.835], [1.304, 5.562, 13.026], [9.036, 8.711, 14.623], [4.031, 2.208, 14.193], [4.094, 6.644, 19.609], [3.506, 5.711, 21.87]]}, "structure_after_r2SCAN": {"cell_angstrom": [10.5, 10.5, 31.0], "elements": "Si O O O O O Si O O O O O Si Si O Si O O O Si O O O Si O Si Si Si O O Si Si O Si Si Si O O O Si Si O Si O O Si O O O O O Si O Si O O O O Si O Si O Si O O O O O O O O O O O O O O O Hf Hf O O O O O Hf Hf Hf Hf O O O O O O O Hf O Hf Hf O Hf O Hf Hf O O O O O Hf O O O O O O Hf O O O Hf O O Hf Hf O Hf O O Hf O Hf Hf O Hf O O O O O O Hf Hf Ti O O Ti O O O O Sn Ti Sn O Ti O O O Sn O Ti O O O O O Sn O O Ti O Sn Sn O O O O O", "tags": "110111110011111110000100100001110110001000001000001010101010001011100111111222121221212111212211212222212221112112122112121111122212212211122211111111111111111111111111111111111111", "positions_angstrom": [[0.745, 1.784, 11.812], [1.871, 7.513, 14.302], [5.498, 1.942, 8.033], [5.12, 8.046, 12.39], [7.406, 10.476, 12.718], [3.596, 7.163, 10.54], [2.41, 6.558, 9.651], [3.906, 0.733, 19.473], [8.62, 5.064, 6.934], [3.021, 6.167, 8.24], [5.045, 1.091, 11.767], [7.978, 5.318, 12.254], [4.646, 8.36, 10.82], [1.08, 6.02, 14.249], [6.704, 2.852, 13.127], [8.346, 5.581, 13.803], [10.221, 0.732, 15.72], [2.45, 4.68, 6.031], [6.457, 4.384, 8.262], [3.416, 8.642, 6.495], [3.221, 0.674, 7.673], [8.158, 5.916, 9.54], [1.993, 8.897, 7.291], [6.089, 3.212, 7.211], [7.046, 9.033, 15.269], [8.752, 9.887, 7.556], [2.376, 6.126, 6.725], [6.188, 8.374, 8.046], [5.011, 3.895, 6.208], [3.443, 1.731, 10.038], [1.021, 4.895, 11.528], [3.603, 0.704, 11.245], [9.232, 0.253, 6.256], [8.668, 6.214, 11.048], [1.796, 4.678, 16.971], [0.744, 7.982, 7.817], [3.233, 3.182, 8.026], [9.786, 8.64, 7.728], [1.138, 7.551, 9.356], [7.53, 5.58, 8.05], [8.826, 3.444, 6.835], [0.48, 1.343, 7.874], [0.002, 1.269, 6.314], [3.533, 9.895, 5.464], [2.008, 5.164, 10.319], [3.462, 3.5, 6.427], [7.404, 2.807, 6.364], [4.726, 8.61, 7.428], [8.807, 0.345, 8.875], [3.287, 2.171, 5.52], [7.609, 4.572, 14.82], [3.953, 1.818, 8.575], [10.381, 1.316, 13.094], [2.821, 0.724, 6.067], [0.962, 3.363, 11.89], [9.991, 2.781, 5.907], [5.697, 3.198, 16.368], [9.069, 2.975, 8.377], [6.817, 2.02, 16.633], [6.768, 6.92, 7.628], [9.789, 1.638, 8.934], [0.836, 6.633, 6.887], [10.618, 1.868, 14.621], [7.237, 9.408, 7.382], [3.671, 9.661, 10.784], [10.464, 1.581, 10.409], [10.176, 5.643, 11.13], [3.229, 7.18, 5.814], [1.272, 0.677, 5.553], [8.498, 7.753, 11.546], [9.955, 5.82, 14.186], [5.854, 8.447, 9.694], [9.65, 1.72, 19.07], [3.082, 3.736, 17.073], [6.526, 4.091, 18.756], [10.337, 5.559, 25.322], [2.28, 5.564, 25.362], [7.848, 3.816, 23.554], [2.574, 2.309, 20.069], [1.132, 0.309, 24.942], [9.579, 7.035, 19.229], [10.374, 3.808, 23.365], [2.281, 9.058, 25.362], [10.854, 9.639, 19.414], [5.081, 5.57, 25.303], [9.941, 0.345, 20.962], [3.712, 9.063, 23.827], [10.24, 3.657, 21.245], [2.827, 5.657, 20.074], [4.939, 5.725, 16.978], [5.083, 2.07, 25.305], [10.813, 4.023, 17.189], [10.374, 7.31, 23.366], [5.122, 7.315, 23.345], [4.425, 8.16, 15.602], [1.458, 7.196, 20.35], [8.965, 5.566, 23.85], [8.931, 2.106, 21.606], [8.964, 2.066, 23.849], [1.132, 7.311, 24.944], [7.85, 7.318, 23.554], [6.373, 0.318, 24.937], [5.081, 9.068, 25.301], [0.904, 7.86, 18.331], [1.133, 3.81, 24.944], [2.594, 0.31, 23.544], [5.122, 3.814, 23.349], [10.53, 7.564, 16.47], [2.987, 8.428, 18.186], [1.494, 4.169, 20.423], [6.374, 3.817, 24.936], [9.533, 5.542, 21.752], [6.683, 1.228, 18.05], [7.521, 5.568, 25.366], [4.015, 9.025, 21.746], [2.596, 3.814, 23.547], [10.337, 9.066, 25.321], [7.097, 9.704, 18.667], [8.833, 4.111, 19.808], [2.283, 2.06, 25.361], [1.276, 9.613, 16.951], [6.374, 7.318, 24.934], [7.014, 6.595, 20.626], [6.6, 1.055, 15.364], [5.262, 7.425, 21.234], [8.493, 7.787, 16.317], [5.941, 9.166, 20.204], [3.713, 2.063, 23.83], [7.524, 2.07, 25.372], [7.846, 0.32, 23.555], [7.858, 5.756, 19.092], [7.521, 9.069, 25.367], [3.712, 5.565, 23.829], [4.941, 0.349, 21.224], [2.593, 7.313, 23.542], [8.964, 9.069, 23.848], [9.352, 9.034, 21.723], [8.249, 2.728, 16.894], [0.918, 1.788, 21.075], [5.121, 0.316, 23.348], [10.341, 2.06, 25.318], [10.372, 0.306, 23.362], [10.169, 7.308, 21.208], [7.686, 2.335, 19.684], [6.111, 1.176, 13.224], [8.809, 9.52, 17.456], [9.823, 3.251, 14.771], [5.479, 9.905, 15.55], [3.845, 0.68, 16.193], [1.703, 2.199, 14.795], [4.624, 5.522, 13.901], [1.751, 5.254, 15.45], [10.41, 0.486, 17.764], [0.787, 9.114, 15.153], [3.114, 10.406, 17.867], [1.987, 10.073, 14.336], [9.223, 4.12, 16.289], [8.531, 5.764, 16.969], [8.144, 0.141, 20.001], [1.925, 5.949, 18.032], [5.634, 3.94, 14.407], [6.28, 1.736, 20.847], [3.146, 1.145, 14.561], [2.214, 1.032, 12.05], [1.747, 1.339, 18.299], [6.97, 7.637, 17.881], [3.845, 3.922, 19.465], [7.731, 7.005, 14.294], [4.804, 7.575, 17.635], [3.627, 1.867, 21.682], [4.718, 10.328, 13.976], [4.817, 4.185, 17.866], [5.264, 9.582, 17.508], [7.955, 8.722, 13.242], [3.877, 7.319, 13.888], [1.689, 5.581, 12.828], [9.622, 8.823, 14.404], [4.372, 2.408, 14.04], [4.502, 6.734, 19.429], [3.852, 5.89, 21.704]]}, "run_times": ["melt and quench of 2 cells with the learned potential PET-MAD, 64 runs (180 atoms): 2,502 to 6,397 s each on 4 vCPUs (AMD EPYC, Intel Xeon).", "r²SCAN relaxation, 127 runs (180 atoms): 124 to 801 s each on 16 vCPUs (AMD EPYC, Intel Xeon).", "HSE06 single point, 4 runs (180 atoms): 538 to 1,555 s each on 16 vCPUs (AMD EPYC, Intel Xeon)."]}